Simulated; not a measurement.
{"formula": "Sr2YBiCu2O7", "space_group": "Ima2", "property": "relaxed structure and formation energy", "method": {"name": "r²SCAN+U (U = 3 eV on Cu)", "program": "dft", "known_error": "On oxides, oxysalts and halides of mono- and divalent Cu in our tests, each left out of the fit of its elements' energies, it missed measured formation enthalpies by 0.02 eV per atom on average. Its competing phases and elements may have used any of our builds. Put on one zero, their energies agreed within 0.13 meV per atom in nine of ten, but about one magnetic run in fifty ended in another state."}, "notes": ["A learned potential took the relaxation's first steps, and DFT finished it. No distortion of lower symmetry was looked for, except any that an order of spins or orbitals brings, so the crystal may be unstable against one.", "The values with spin–orbit coupling rest on a further run, with no atom moved and the spins started along c. All the others leave it out. In our tests on four compounds of Pb, formation energies lay 0.12 eV per atom below measured enthalpies on average without the coupling, and 0.03 below with it.", "The hull is built from a list of measured and predicted phases of these elements, in the same method. Most of those were relaxed by a learned potential and then loosely by DFT, which in a few left the potential's cell as it was.", "The energies of the metals with a U, and of O₂, F₂ and Cl₂, each have a shift that is fitted to measured formation enthalpies.", "A label such as O1 counts that element's sites, in the structure's order.", "Our list of phases has no other structure of this formula, so none was compared.", "The relaxed crystal is itself among the listed phases, one from the Materials Project.", "In our tests on ten oxides and oxychlorides of divalent Cu, the gap in r²SCAN with a U missed measured ones by 0.4 eV on average, and was from 1.0 too narrow to 0.4 too wide.", "r²SCAN+U can choose the wrong magnetic order, or give one to a crystal that really has none.", "Where Cu is beyond divalent, the gap and the moments can be false: r²SCAN with a U gave both to LaCuO₃, whose films are paramagnetic metals (Wang et al., arXiv:2504.07369, 2025)."], "caution": "Some of these results are doubtful; see the notes after them.", "structure": {"cell": {"a": 24.895, "b": 5.394, "c": 5.364}, "sites": [["Sr", "8c", 0.1385, 0.0069, 0], ["Y", "4a", 0, 0, 0.0052], ["Bi", "4b", 0.25, 0.0099, 0.5228], ["Cu", "8c", 0.0674, 0.5004, 0.0047], ["O", "4b", 0.25, 0.102, 0.9205], ["O", "8c", 0.0585, 0.7505, 0.2544], ["O", "8c", 0.0579, 0.2505, 0.2555], ["O", "8c", 0.1595, 0.4897, 1.0111]], "relaxed_in": "r²SCAN+U (U = 3 eV on Cu)", "before_relaxation": {"source": "a calculated one from the Materials Project", "space_group": "Ima2", "cell": {"a": 25.235, "b": 5.434, "c": 5.416}, "sites": [["Sr", "8c", 0.1388, 0.0027, 0], ["Y", "4a", 0, 0, 0.0027], ["Bi", "4b", 0.25, 0.0099, 0.5306], ["Cu", "8c", 0.0663, 0.5005, 0.0009], ["O", "4b", 0.25, 0.0927, 0.9372], ["O", "8c", 0.0572, 0.7446, 0.2569], ["O", "8c", 0.0588, 0.245, 0.2452], ["O", "8c", 0.16, 0.5033, 0.99]]}}, "values": {"formation_energy_eV_per_atom": -2.237, "energy_above_hull_meV_per_atom": 29, "band_gap_eV": 1.17, "gap_is_direct": false, "least_direct_gap_eV": 1.24, "density_g_per_cm3": 6.57, "volume_Å3_per_atom": 13.85, "magnetic_order": "antiferromagnetic", "kind_of_order_is_decided_in_this_method": true, "net_moment_μB_per_formula_unit": 0.0, "formation_energy_with_spin_orbit_eV_per_atom": -2.207, "band_gap_with_spin_orbit_eV": 1.12, "dimensions_of_bonding": 3, "is_polar": true, "nearest_neighbours_Å": {"Cu–O": 1.91, "Bi–O": 2.16, "Y–O": 2.38, "Sr–O": 2.66}, "neighbours": {"Sr": "9 O at 2.66 to 2.85 Å", "Y": "8 O (2 at 2.38, 4 at 2.39 and 2 at 2.40 Å) [YO₈ cube]", "Bi": "4 O (1 at 2.16, 1 at 2.19 and 2 at 2.25 Å) [BiO₄, with angles of 90, 92 and 177°]", "Cu": "5 O (2 at 1.91, 2 at 1.92 and 1 at 2.30 Å) [CuO₅ square pyramid]", "O1": "2 Bi at 2.16 and 2.19 Å (118° apart) and 2 Sr at 2.85 Å", "O2 and O3": "2 Cu at 1.91 to 1.92 Å (166 to 167° apart), 2 Y at 2.38 to 2.40 Å and 2 Sr at 2.73 to 2.78 Å", "O4": "1 Bi at 2.25 Å, 1 Cu at 2.30 Å (Bi–O–Cu 178°) and 4 Sr at 2.66 to 2.84 Å"}, "shortest_distances_of_other_pairs_Å": {"Y–Cu": 3.16, "Sr–Cu": 3.19, "Cu–Cu": 3.35, "Sr–Y": 3.45, "Bi–Bi": 3.73, "Sr–Sr": 3.75, "Sr–Bi": 3.78, "Y–Y": 3.8}, "lowest_mixture_of_other_formulas": [{"formula": "Sr2Bi2O5", "space_group": "Pnma", "share_of_atoms": 0.346, "formation_energy_eV_per_atom": -2.212, "structure_is_from": "the Materials Project"}, {"formula": "SrCuO2", "space_group": "Cmcm", "share_of_atoms": 0.308, "formation_energy_eV_per_atom": -1.993, "structure_is_from": "the Materials Project"}, {"formula": "Y2O3", "space_group": "Ia-3", "share_of_atoms": 0.192, "formation_energy_eV_per_atom": -3.96, "structure_is_from": "the Materials Project"}, {"formula": "CuO", "space_group": "C2/c", "share_of_atoms": 0.154, "formation_energy_eV_per_atom": -0.813, "structure_is_from": "the Materials Project"}], "energy_above_that_mixture_meV_per_atom": 29}, "notes_on_the_results": {"notes": ["Through its 9 O, Sr shares faces with 4 Sr, 1 Y and 4 Cu, edges with 2 Bi, and corners with 5 Sr, 4 Y and 2 Bi. Through its 8 O, Y shares faces with 2 Sr, edges with 4 Y and 8 Cu, and corners with 8 Sr. Through its 4 O, Bi shares edges with 4 Sr, and corners with 4 Sr, 2 Bi (Bi–O–Bi 118°) and 2 Cu. Through its 5 O, Cu shares faces with 4 Sr, edges with 4 Y, and corners with 1 Bi and 4 Cu (Cu–O–Cu 166 to 167°).", "The formation energy is relative to fcc Sr (ferromagnetic in r²SCAN, unlike the real metal; the moments lower that metal by about 8 meV per Sr atom), hcp Y (ferromagnetic in r²SCAN, unlike the real metal; the moments lower that metal by about 40 meV per Y atom), rhombohedral Bi, Cu's fitted energy and O₂'s fitted energy.", "Occupations of the d shells' natural orbitals, out of 1 for each spin, with U = 3 eV on Cu: Cu, majority 1.00 × 3, 0.98, 0.97 and minority 1.00 × 3, 0.97, 0.42.", "The electrons with a U may settle in several states, and this is the lowest that a search found in this cell.", "The band gap is indirect, from a point near k = (0, 0.44, 0.17) to the zone-boundary point k = (0, 0.5, 0.5). The least direct gap lies at the zone-boundary point k = (0, 0.5, 0.5). Here k is in the reciprocal axes of the conventional cell."]}, "run_times": {"relaxation_and_ground_state": ["The learned potential PET-MAD, first guess at the structure, which DFT may not use (26 atoms): 14 s on 4 vCPUs (Intel Xeon).", "r²SCAN+U single point, 5 runs (26 atoms): from 27 s (64 k-points, light settings) to 48 s (24 k-points, spin-polarised, light settings) on 4 vCPUs (Intel Xeon), summing to 3.3 min.", "r²SCAN+U single point, 16 runs (spin-polarised): from 18 s (26 atoms, 64 k-points, light settings) to 2.2 min (52 atoms, 36 k-points, light settings) on 16 vCPUs, summing to 13 min.", "r²SCAN+U search for the lowest filling of the orbitals, 2 runs (26 atoms, 9 k-points, spin-polarised, light settings): 41 s to 8.8 min each on 4 vCPUs (Intel Xeon).", "r²SCAN+U relaxation, 3 runs (26 atoms, spin-polarised): from 31 s (25 k-points, 5 steps) to 3.2 min (243 k-points, 12 steps) on 16 vCPUs, summing to 5.0 min.", "r²SCAN+U single point with band energies, 3 runs (26 atoms, spin-polarised): from 20 s (24 k-points, bands at 15 k-points) to 94 s (100 k-points, bands at 73 k-points) on 16 vCPUs, summing to 2.6 min.", "r²SCAN+U+SOC single point with band energies (26 atoms, 24 k-points, bands at 15 k-points): 75 s on 16 vCPUs (Intel Xeon).", "Together these used 6.6 vCPU-hours."]}}